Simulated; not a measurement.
{"formula": "Cu3VTe3S", "space_group": "R3m", "property": "large polarons", "method": {"name": "r²SCAN, by Fröhlich's model and Feynman's solution of it, from the band masses, the Born charges and the vibrations at Γ", "program": "dft", "known_error": "In our tests on six simple semiconductors and halides, the electrons' coupling lay within 20% of the value that follows from measurements in five (listed by Devreese, arXiv:cond-mat/0004497) and was half of it in CuCl (whose measured phonon we took from memory), and holes, edges of d or f bands and compounds of Pb, Bi or Po weren't tested."}, "notes": ["Spin–orbit coupling is left out. Where an edge is made of the levels of Te, other than s levels, it can change that carrier's mass severalfold, and the other values change with the mass.", "Masses are in electron masses, at the polar phonons' energy from each band edge, and α is the Fröhlich coupling. The model leaves out short-range forces, which can trap a carrier whatever its α.", "Here k is in the reciprocal vectors of the cell that is given.", "The remaining notes are on the crystal's structure and ground state.", "r²SCAN puts Cu's and Ag's filled d levels too high, so such a compound's gap is typically 0.6 to 1.1 eV too narrow, and can close."], "caution": "Some of these results are doubtful; see the notes after them.", "values": {"electron_frohlich_coupling": 0.217, "electron_polaron_binding_meV": 4.2, "electron_polaron_mass_m_e": 1.7, "hole_frohlich_coupling": 0.106, "hole_polaron_binding_meV": 2.1, "hole_polaron_mass_m_e": 0.4, "mean_longitudinal_polar_phonon_meV": 19}, "structure": {"cell": {"a": 8.055, "c": 10.308}, "sites": [["Cu", "9b", 0.1599, 0.8401, 0], ["V", "3a", 0, 0, 0.1677], ["Te", "9b", 0.1727, 0.8273, 0.2496], ["S", "3a", 0, 0, 0.9538]], "relaxed_in": "r²SCAN", "starting_structure": "a calculated one, made by putting other elements into a structure from the Materials Project or the Crystallography Open Database and relaxing it with the learned potential PET-OMat"}, "ground_state": {"method": "r²SCAN", "program": "dft", "energy_above_hull_meV_per_atom": 3, "magnetic_order": "none"}, "notes_on_the_results": {"notes": ["ε∞ is 9.48 and ε₀ is 10.1, and 1/ε∞ − 1/ε₀, as a mean over directions, is 0.00607. The longitudinal polar modes that screen most lie between 14 and 52 meV. One mean stands for them only roughly.", "Electrons, at the zone-boundary point k = (0.5, 0, 0.5): the conductivity mass is 1.6, and α uses ⟨√m⟩² = 1.7. Summed over the polar modes, α is 0.22, and with a mean phonon of 19 meV the length √(ħ/2mω) is 10.7 Å. The polaron is bound by 4.2 meV, and its mass is 1.7. Another valley at Γ, 0.08 eV further from the gap, is left out.", "Holes, at the zone-boundary point k = (0, 0, 1.5): the conductivity mass is 0.39, and α uses ⟨√m⟩² = 0.40. Summed over the polar modes, α is 0.11, and with a mean phonon of 20 meV the length √(ħ/2mω) is 21.9 Å. The polaron is bound by 2.1 meV, and its mass is 0.40.", "With so narrow a calculated gap, ε∞ and a light band's mass can be far off, and the polarons' values with them."]}, "run_times": {"this_property": ["r²SCAN DFPT Γ-point phonons, permittivity and Born charges with their ground state (8 atoms, 112 k-points, 250-point k-mesh for the density and further k-points of its own for the field's response): 66 s on 16 vCPUs (AMD EPYC).", "r²SCAN single point with band energies, 5 runs (8 atoms, 112 k-points): from 13 s (bands at 19 k-points) to 35 s (bands at 98 k-points) on 4 vCPUs (AMD EPYC), summing to 1.9 min.", "Together these used 25 vCPU-minutes."]}}